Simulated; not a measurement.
{"formula": "LaMnCrO6", "space_group": "P-31c", "property": "band gap", "method": {"name": "HSE06, without phonons or spin–orbit coupling", "program": "dft", "known_error": "In our tests on 44 magnetic insulators of 3d metals, HSE06 missed the measured gap, mostly an edge of absorption, by 0.7 eV on average, and was usually too wide."}, "notes": ["The least direct gap is taken within one spin.", "HSE06's band edges were sought on its k-mesh, at points where the ground state's bands lie at or near their edges, and where its own levels pointed to a narrower gap. So a place that symmetry doesn't fix is usually taken from those bands, and is only rough.", "Coordinates of k are in the reciprocal axes of the conventional cell.", "The remaining notes are on the crystal's structure and ground state.", "r²SCAN+U can choose the wrong magnetic order, or give one to a crystal that really has none."], "values": {"band_gap_eV": 1.99, "gap_type": "indirect", "valence_top_at": "near k = (0.25, 0.25, 0.19)", "conduction_bottom_at": "Γ", "least_direct_gap_eV": 2.15, "least_direct_gap_at": "M", "sizes_of_the_largest_moments_within_atomic_spheres_μB": {"Mn": 2.59, "Cr": 1.08}}, "structure": {"cell": {"a": 4.962, "c": 10.302}, "sites": [["La", "2b", 0, 0, 0], ["Mn", "2c", "1/3", "2/3", 0.25], ["Cr", "2d", "2/3", "1/3", 0.25], ["O", "12i", 0.0031, 0.3865, 0.6477]], "relaxed_in": "r²SCAN+U (U = 1.7 eV on Mn and 1 eV on Cr)", "starting_structure": "a calculated one from the Open Quantum Materials Database"}, "ground_state": {"method": "r²SCAN+U", "program": "dft", "energy_above_hull_meV_per_atom": 67, "band_gap_eV": 0.61, "magnetic_order": "ferromagnetic"}, "notes_on_the_results": {"notes": ["Both edges belong to the majority spin."]}, "run_times": {"this_property": ["HSE06 single point with band energies (18 atoms, 48 k-points, bands at 3 k-points, spin-polarised): 57 s on 16 vCPUs (AMD EPYC)."]}}